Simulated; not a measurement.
{"formula": "Cs2AgVS4", "space_group": "Fddd", "property": "relaxed structure and ground state", "method": {"name": "PBEsol", "program": "VASP 6.6.1", "in_general": "The crystal is relaxed with density functional theory in VASP, a plane-wave PAW code, using PBEsol, a GGA functional, with spin. DFT starts from a learned potential's guess (PET-MAD or PET-OMat) where that lies near the starting structure, and from the starting structure too where the guess goes far. A few collinear magnetic orders are tried wherever a moment survives, and the relaxation keeps the starting symmetry unless such an order lowers it. All this is at 0 K, for perfectly ordered crystals, without zero-point energy, spin–orbit coupling, a Hubbard U or long-range dispersion forces. VASP gives the energies, forces and stresses, and our own optimiser moves the atoms and the cell, with the stress corrected for the finite cutoff."}, "values": {"volume_Å3_per_atom": 29.89, "density_g_per_cm3": 3.84, "formation_energy_eV_per_atom": -1.005, "band_gap_eV": 1.39, "least_direct_gap_eV": 1.57, "magnetic_order": "none"}, "structure": {"origin_choice": 2, "cell": {"a": 5.721, "b": 13.948, "c": 23.972}, "sites": [["Cs", "16g", 0.125, 0.125, 0.4455], ["Ag", "8a", 0.125, 0.125, 0.125], ["V", "8b", 0.125, 0.125, 0.625], ["S", "32h", 0.0819, 0.2823, 0.9282]], "relaxed_in": "PBEsol", "starting_structure": "a measured one from the Crystallography Open Database", "before_relaxation": {"space_group": "Fddd", "origin_choice": 2, "cell": {"a": 5.846, "b": 13.943, "c": 24.241}, "sites": [["Cs", "16g", 0.125, 0.125, 0.446], ["Ag", "8a", 0.125, 0.125, 0.125], ["V", "8b", 0.125, 0.125, 0.625], ["S", "32h", 0.0788, 0.2821, 0.9278]]}}, "measured": ["Measured at an unlisted temperature: a = 5.846 Å, b = 13.943 Å and c = 24.241 Å (Tillinski et al., Zeitschrift für anorganische und allgemeine Chemie, 1998; COD 1509287). The relaxed volume is 3.2% smaller. In the measured cell, the relaxed fractional coordinates put every atom within 0.03 Å of its measured place."], "notes_on_the_results": {"notes": ["Relaxed Cs₂AgVS₄: space group Fddd, 16 atoms in the primitive cell, 29.89 Å³ per atom, 3.84 g/cm³", "Neighbours: Cs has 8 S at 3.44 to 3.83 Å. Ag has 4 S at 2.47 Å and 2 V at 2.86 Å [AgS₄ tetrahedron, angles 95 to 118°]. V has 4 S at 2.17 Å and 2 Ag at 2.86 Å [VS₄ tetrahedron, angles 107 to 114°]. S has 1 V at 2.17 Å, 1 Ag at 2.47 Å (V–S–Ag 76°) and 4 Cs at 3.44 to 3.83 Å.", "Formation energy: −1.005 eV per atom, from bcc Cs (space group Im-3m), fcc Ag (space group Fm-3m), bcc V (space group Im-3m) and orthorhombic S₈ (space group Fddd).", "Magnetism: no moments survive from a start with parallel spins.", "Band gap (PBEsol): 1.39 eV, indirect, from a point near k = (0.52, 0, 0.08) to Γ. The least direct gap is 1.57 eV, at a point near k = (0.5, 0, 0). Here k is in the reciprocal axes of the conventional cell."]}, "run_times": {"this_calculation": ["VASP, PBEsol single point, 2 runs (16 atoms): 49 s (15 k-points, spin-polarised, light settings) and 72 s (48 k-points) on 32 vCPUs.", "The learned potential PET-OMat, finite-difference Hessian to precondition DFT's relaxation (16 atoms): 10 s on 4 vCPUs (AMD EPYC).", "VASP, PBEsol relaxation (16 atoms, 15 k-points, 4 steps): 90 s on 32 vCPUs (AMD EPYC).", "VASP, PBEsol single point with band energies (16 atoms, 20 k-points, bands at 112 k-points): 4.2 min on 32 vCPUs (AMD EPYC).", "Together these used 4.1 vCPU-hours."]}}